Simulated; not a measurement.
{"formula": "Sc3Co2In3", "space_group": "Immm", "property": "magnetic ordering temperature, exchange couplings and magnons", "method": {"name": "r²SCAN linear response, with a classical Monte Carlo", "program": "The DFT code and UppASD 6.0.2"}, "notes": ["These values belong to the calculated collinear order, which may well not be the real one, and another order would have others.", "The spins are turned slightly, with all the electrons free to relax, and the energy is mapped on E = −Σ J e·e over pairs of unit vectors, so a positive J favours parallel spins.", "The model leaves out anisotropy, which can hold a collinear order against a small gain.", "The Curie–Weiss temperature is much rougher than an ordering temperature, and can have the wrong sign where couplings compete.", "A coupling's neighbours are the number of such pairs that an atom of its first site has, on average.", "An element's sites are numbered as they come in the structure.", "The remaining notes are on the crystal's structure and ground state.", "r²SCAN puts the magnetic metals Cr, Fe and Co too low in energy beside many of their compounds, so one that has been made can seem unstable, most of all where that element is among its competing phases.", "r²SCAN can give a metal moments that are too large, or that the real one lacks, and can choose the wrong order."], "caution": "Some of these results are doubtful; see the notes after them.", "structure": {"cell": {"a": 4.4, "b": 4.467, "c": 15.475}, "sites": [["Sc", "2a", 0, 0, 0], ["Sc", "4j", 0.5, 0, 0.348], ["Co", "4i", 0, 0, 0.244], ["In", "2c", 0.5, 0.5, 0], ["In", "4j", 0.5, 0, 0.1476]], "relaxed_in": "r²SCAN", "starting_structure": "a calculated one from the Alexandria database"}, "values": {"neel_temperature_K": null, "mean_field_temperature_K": null, "curie_weiss_temperature_K": 331, "model_keeps_the_order": false, "magnon_bandwidth_meV": null, "mean_spins_with_what_they_induce_μB": {"Co": 1.2}, "chief_couplings": [{"pair": "Co–Co", "distance_Å": 3.14, "neighbours": 4, "spins": "parallel", "J_meV": 22.0}, {"pair": "Co–Co", "distance_Å": 4.4, "neighbours": 2, "spins": "parallel", "J_meV": 1.7}, {"pair": "Co–Co", "distance_Å": 4.47, "neighbours": 2, "spins": "parallel", "J_meV": 3.1}, {"pair": "Co–Co", "distance_Å": 6.27, "neighbours": 4, "spins": "parallel", "J_meV": 1.2}, {"pair": "Co–Co", "distance_Å": 6.97, "neighbours": 4, "spins": "parallel", "J_meV": -4.3}, {"pair": "Co–Co", "distance_Å": 7.05, "neighbours": 4, "spins": "parallel", "J_meV": 0.9}, {"pair": "Co–Co", "distance_Å": 10.47, "neighbours": 8, "spins": "opposed", "J_meV": -0.6}, {"pair": "Co–Co", "distance_Å": 11.7, "neighbours": 2, "spins": "opposed", "J_meV": -2.3}]}, "ground_state": {"method": "r²SCAN", "program": "dft", "energy_above_hull_meV_per_atom": 49, "magnetic_order": "antiferromagnetic", "kind_of_order_is_decided_in_this_method": false}, "notes_on_the_results": {"notes": ["In this calculation it is a metal. The moment on Sc2 (0.25 μB) counts as induced, and not as a spin. Induced moments are by Hirshfeld's partitioning.", "All of one atom's couplings add up to: Co +80.0 meV. In such a sum each counts as positive where it favours this order. The model fades them out between 12 and 24 Å, and each sum is of the faded ones, though the chief couplings are given whole. In the model, parallel spins lie 2.8 meV per spin below this order, with the structure held.", "Cooled in UppASD, the model ends in a spiral or canted state, 7.7 meV per spin below this order. That gain is 16.2% of the cooled state's energy. In that state the Co–Co pairs at 3.14 Å that are parallel in this order have a mean cosine of +0.78, and the Co–Co pairs at 6.97 Å that are parallel in this order have a mean cosine of −0.43.", "In a classical Monte Carlo (UppASD) the cooled state orders at 182 K, against 369 K in mean field. Since that state isn't the collinear order that was calculated, neither of its temperatures is given as a value. Couplings from small turns may not hold so far from the calculated order, so they suggest only that turning some spins would lower it. In one direction its order has next to no stiffness, since its layers or chains are hardly coupled or since couplings cancel, and a lone layer or chain of such spins never quite orders. So the Monte Carlo's figure is only an estimate: the temperature at which the order spreads across the finite sample that was simulated, or across one of its layers. Whether and where the real crystal orders would depend on its anisotropy and on quantum fluctuations, which are left out.", "The response is on a k-mesh of 294 points, with a smearing of 0.1 eV.", "A metal's distant couplings converge slowly. In our test on 142 metals of up to 16 atoms, by the force theorem, a k-mesh 1.5 times as fine, with the couplings faded out by 36 Å, changed the mean-field temperature by a median 1%. It changed those stiffnesses and magnon speeds that we would give as values by a median 3%, and one in ten by over 14%, and it reversed the order's stability against small turns in 9 of the metals.", "The remaining notes are on the crystal's structure and ground state.", "The crystal's relaxation moved far from the starting structure.", "The crystal's relaxation began in space group C2/m with 8 atoms in the primitive cell, and ended within 0.03 Å of the higher symmetry of space group Immm.", "The magnetic order is undecided, since the lowest states are too close to rank with confidence."]}, "run_times": {"this_property": ["r²SCAN single point (16 atoms, 50 k-points, spin-polarised, light settings): 29 s on 4 vCPUs (Intel Xeon).", "r²SCAN single point with exchange couplings (16 atoms, 294 k-points, spin-polarised): 34 min on 16 vCPUs (Intel Xeon).", "UppASD, classical Heisenberg Monte Carlo temperature scan with the model's ground state (4 spins and 1,492 couplings per cell, supercells of some thousands of spins): 21 min on 2 vCPUs (AMD EPYC).", "Together these used 9.9 vCPU-hours."]}}